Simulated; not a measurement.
{"formula": "Pb2NbO2(SeO3)2Cl", "space_group": "P2_1", "property": "a U for most anions' p and metals' d shells, and the gap", "method": {"name": "ACBN0, starting from the crystal as relaxed in r²SCAN", "program": "Octopus 16.4; Quantum ESPRESSO 7.5", "run_in": "PBEsol+U by ACBN0", "as_run": ["Octopus calculated a U, less its J, for each shell below, from its own orbitals and occupations by ACBN0, self-consistently in PBEsol, without spin or spin–orbit coupling and with no atom moved."], "by_quantity": ["band gap: PBEsol with ACBN0's U's"], "in_general": "ACBN0 gives most anions' p shells and most metals' filled or filling d shells a U, from their Hartree–Fock energy, self-consistently in PBEsol without spin–orbit coupling. Its orbitals aren't orthogonalised, which can change gaps by 1 eV. A magnet starts from its ground state's order, and its orbitals' states aren't searched. On 67 crystals, four magnetic, our tests missed measured gaps by 0.5 eV on average, and by up to 2.4. Octopus calculates the U's and the bands, and Quantum ESPRESSO checks the gap with the same U's. Our own scripts read the gaps from them."}, "notes": ["Octopus calculated a U, less its J, for each shell below, from its own orbitals and occupations by ACBN0, self-consistently in PBEsol, without spin or spin–orbit coupling and with no atom moved.", "The band edges were sought on the k-mesh, and at the ground state's own edges and nearest valleys."], "values": {"band_gap_by_ACBN0_in_eV": 2.17, "mean_U_of_the_most_electronegative_anion's_p_shell_by_ACBN0_in_eV": 6.0}, "structure": {"cell": {"a": 8.656, "b": 5.429, "c": 10.803, "beta": 112.31}, "sites": [["Pb", "2a", 0.1837, 0, 0.202], ["Pb", "2a", 0.3122, 0.4523, 0.5213], ["Nb", "2a", 0.342, 0.4465, 0.9302], ["Se", "2a", 0.1142, 0.9479, 0.7932], ["Se", "2a", 0.483, 0.4443, 0.2715], ["Cl", "2a", 0.1421, 0.9306, 0.4523], ["O", "2a", 0.0918, 0.3998, 0.2654], ["O", "2a", 0.1262, 0.2184, 0.8807], ["O", "2a", 0.1759, 0.7344, 0.923], ["O", "2a", 0.3185, 0.3815, 0.1267], ["O", "2a", 0.3289, 0.505, 0.7648], ["O", "2a", 0.421, 0.6967, 0.3339], ["O", "2a", 0.4383, 0.2198, 0.3672], ["O", "2a", 0.4695, 0.1415, 0.9637]], "relaxed_in": "r²SCAN", "starting_structure": "a measured one from the Crystallography Open Database"}, "notes_on_the_results": {"notes": ["Hubbard U: Nb 4d 0.15, Pb1 5d 14.05, Pb2 5d 14.35, Cl 3p 1.00, O1 2p 5.45, O2 2p 6.10, O3 2p 6.19, O4 2p 5.63, O5 2p 6.86, O6 2p 5.51, O7 2p 5.64, O8 2p 6.85, Se1 4p 0.33 and Se2 4p 0.29 eV. No other shell gets one. A state counts towards a U by its share on that shell, so the U is smaller, often by half, where the shell's band mixes with another.", "Band gap: those U's give 2.17 eV (Quantum ESPRESSO, which checks it, gives 2.19 eV). It is indirect, and the least direct one is 2.49 eV. In plain PBEsol, on the same structure, the gap is 2.39 eV."]}, "run_times": {"this_calculation": ["Octopus, PBEsol ACBN0 self-consistent DFT+U ground state with a second run without U (28 atoms, 16 k-points, 32×52×64 real-space grid): 2.2 h on 32 vCPUs (Intel Xeon)."]}}